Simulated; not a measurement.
{"formula": "NaCaAlF6", "space_group": "P321", "property": "piezoelectric response", "method": {"name": "r²SCAN, from the Berry phases and stresses of strained cells, the Born charges and the vibrations at Γ, at 0 K", "program": "dft", "known_error": "In our tests of r²SCAN on three crystals like wurtzite, d₃₃ was 2 to 20% from the measured one, and a soft crystal's coefficients, or those whose electrons' and atoms' parts largely cancel, can be much further off."}, "notes": ["The coefficients are the independent ones of one domain, in Voigt's notation, with x along a and y in the plane of a and b. e is for a held strain, and d for a free crystal. Both change sign in the inverted crystal.", "The remaining notes are on the crystal's structure and ground state.", "The gap of a halide in r²SCAN is typically 25 to 35% too narrow, by our tests."], "caution": "Some of these results are doubtful; see the notes after them.", "structure": {"cell": {"a": 8.913, "c": 5.055}, "sites": [["Na", "3e", 0.2877, 0, 0], ["Ca", "3f", 0.6284, 0, 0.5], ["Al", "1b", 0, 0, 0.5], ["Al", "2d", "1/3", "2/3", -0.0004], ["F", "6g", 0.0852, 0.8913, 0.2992], ["F", "6g", 0.1428, 0.5542, 0.2076], ["F", "6g", 0.2248, 0.7492, 0.7919]], "relaxed_in": "r²SCAN", "starting_structure": "a measured one from the Crystallography Open Database"}, "values": {"largest_longitudinal_e_C_per_m2": 0.02, "largest_longitudinal_d_pC_per_N": 0.5, "largest_shear_d_pC_per_N": 1.1, "size_of_hydrostatic_d_pC_per_N": 0.0, "largest_longitudinal_g_mV_m_per_N": 10.1, "largest_thickness_coupling_k2_percent": 0.0, "largest_shear_thickness_coupling_k2_percent": 0.1, "largest_clamped_film_e31f_C_per_m2": 0.05, "largest_harvesting_figure_GPa": 0.04, "e_C_per_m2": {"e11": -0.02, "e14": 0.02}, "d_pC_per_N": {"d11": -0.5, "d14": 0.8}, "elastic_constants_GPa": {"C11": 97.0, "C12": 44.5, "C13": 54.7, "C33": 88.6, "C44": 33.4, "C14": 4.7}}, "ground_state": {"method": "r²SCAN", "program": "dft", "energy_above_hull_meV_per_atom": 0, "magnetic_order": "none"}, "notes_on_the_results": {"notes": ["The longitudinal e is largest in size along a, at −0.02 C/m². Of that, −0.02 comes from the electrons with the atoms held, and 0.00 from the atoms' shifts.", "A plate's most nearly longitudinal thickness vibration has a coupling k² of under 0.1%, however the plate is cut. A shear thickness vibration's k² is up to 0.1%, with the normal along (x, y, z) = (0.00, −0.93, 0.36). Its motion is along (x, y, z) = (1.00, 0.00, 0.00), with an e of 0.03 C/m² in size and a stiffness at zero field of 24.0 GPa. The static permittivity along that normal is 5.7.", "In a film that its substrate holds in the plane, the transverse coefficient e₃₁,f, which is the charge on its faces for a stretch in the plane, is up to 0.05 C/m² in size, with the film's normal along a. The harvesting figure e₃₁,f²/ε is under 0.1 GPa.", "In size, the largest longitudinal d is 0.5 pC/N, along a. The largest voltage coefficient g of a plate with electrodes on its faces, which is d over the free crystal's permittivity, both along its normal, is 10.1 mV m/N, along a. The largest shear coefficient of any cut is 1.1 pC/N in size, with the field along (x, y, z) = (0.00, −0.95, 0.33), and the shear in a plane that contains the field. The crystal isn't polar, so an equal pressure on all sides gives no polarisation.", "No total e here reaches 0.1 C/m², and two programs' values can differ by 0.02 C/m², so e and the figures that follow from it are rough."]}, "run_times": {"this_property": ["r²SCAN DFPT Γ-point phonons, permittivity and Born charges with their ground state (27 atoms, 36 k-points, further k-points of its own for the field's response): 2.9 min on 4 vCPUs (Intel Xeon 6975P-C).", "r²SCAN single point with Berry-phase polarisation, 5 runs (27 atoms, 45 k-points): 28 to 38 s each on 4 vCPUs (Intel Xeon), summing to 2.9 min.", "Together these used 23 vCPU-minutes."]}}